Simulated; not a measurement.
{"formula": "AlN", "space_group": "R3m", "property": "spin–orbit splittings at the band edges", "method": {"name": "r²SCAN with spin–orbit coupling", "program": "dft", "known_error": "In our tests on 11 semiconductors with no atom heavier than tellurium, r²SCAN's split-off energies were typically 5% under the measured ones (in Carrier and Wei, arXiv:cond-mat/0403409), while its gaps are usually too narrow, and its spin splittings have had only one test against measurement (Sakano et al., arXiv:1205.3005)."}, "notes": ["The bands, and so the gap, were made self-consistent with spin–orbit coupling, with no atom moved.", "Coordinates of k are in the reciprocal axes of the conventional cell.", "The remaining notes are on the crystal's structure and ground state.", "The gap in r²SCAN is typically 20 to 30% too narrow, by our tests."], "caution": "The crystal's structure or ground state is in some doubt; see the notes after the results.", "structure": {"cell": {"a": 3.096, "c": 37.681}, "sites": [["Al", "3a", 0, 0, 0], ["Al", "3a", 0, 0, 0.1332], ["Al", "3a", 0, 0, 0.2664], ["Al", "3a", 0, 0, 0.5329], ["Al", "3a", 0, 0, 0.733], ["N", "3a", 0, 0, 0.0828], ["N", "3a", 0, 0, 0.216], ["N", "3a", 0, 0, 0.4828], ["N", "3a", 0, 0, 0.6829], ["N", "3a", 0, 0, 0.9496]], "relaxed_in": "r²SCAN", "starting_structure": "a calculated one from the Open Quantum Materials Database"}, "values": {"r²SCAN_gap_without_the_coupling_eV": 4.47, "r²SCAN_gap_with_the_coupling_eV": 4.47, "valence_top_at": "Γ", "conduction_bottom_at": "zone-boundary point k = (0, 0.5, 1)", "valence_spin_splitting_meV": 0, "valence_spin_splitting_coefficient_α_eV_Å": "under 0.05", "conduction_spin_splitting_meV": 0, "conduction_spin_splitting_coefficient_α_eV_Å": "under 0.05"}, "measured": ["Measured on AlN (adamantine, P63mc): band gap 6.2 eV (300 K).", "Measured on AlN (P63mc): band gap 6.0 eV (direct).", "Measured on AlN (wurtzite, P63mc): band gap 6.2 eV (300 K, direct)."], "ground_state": {"method": "r²SCAN", "program": "dft", "energy_above_hull_meV_per_atom": 16, "magnetic_order": "none"}, "notes_on_the_results": {"notes": ["Without the coupling, neither edge is a threefold level that lies clear of the other bands, so no split-off energy is given.", "Spins at the valence edge: the band's two branches lie within 1 meV of each other. Near Γ they have no splitting that is linear in k, or one with a coefficient under 0.05 eV Å. The fit gives about 0.014, which is too small to be resolved here.", "Spins at the conduction edge: the band's two branches lie within 1 meV of each other. Near the zone-boundary point k = (0, 0.5, 1) they have no splitting that is linear in k, or one with a coefficient under 0.05 eV Å.", "The remaining notes are on the crystal's structure and ground state.", "The crystal lies 16 meV per atom above another structure of this formula, a measured one (COD 9008860) in space group P6_3mc."]}, "run_times": {"this_property": ["r²SCAN+SOC single point with band energies (10 atoms, 121 k-points, with a search for the band edges over many further k-points): 12 s on 16 vCPUs (AMD EPYC)."]}}